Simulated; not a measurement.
{"formula": "HfAu3", "space_group": "Pmmn", "property": "relaxed structure and ground state", "method": {"name": "PBE", "program": "dft", "in_general": "The crystal is relaxed with density functional theory in a plane-wave PAW code, using PBE, a GGA functional, with spin. DFT starts from a learned potential's guess (PET-MAD or PET-OMat) where that lies near the starting structure, and from the starting structure too where the guess goes far. A few collinear magnetic orders are tried wherever a moment survives, and the relaxation keeps the starting symmetry unless such an order lowers it. All this is at 0 K, for perfectly ordered crystals, without zero-point energy, spin–orbit coupling, a Hubbard U or long-range dispersion forces."}, "structure": {"origin_choice": 2, "cell": {"a": 4.86, "b": 6.107, "c": 4.956}, "sites": [["Hf", "2a", 0.25, 0.25, 0.1614], ["Au", "2b", 0.25, 0.75, 0.1563], ["Au", "4e", 0.25, 0.5019, 0.6643]], "relaxed_in": "PBE", "starting_structure": "a calculated one from the Materials Project", "before_relaxation": {"space_group": "Pmmn", "origin_choice": 2, "cell": {"a": 4.835, "b": 6.029, "c": 4.912}, "sites": [["Hf", "2a", 0.25, 0.25, 0.1597], ["Au", "2b", 0.25, 0.75, 0.1541], ["Au", "4e", 0.25, 0.5019, 0.6632]]}}, "values": {"volume_Å3_per_atom": 18.38, "density_g_per_cm3": 17.37, "formation_energy_eV_per_atom": -0.487, "band_gap_eV": 0.0, "magnetic_order": "none"}, "notes_on_the_results": {"notes": ["Relaxed HfAu₃: space group Pmmn, 8 atoms in the primitive cell, 18.38 Å³ per atom, 17.37 g/cm³", "Neighbours: Hf has 12 Au at 2.90 to 3.05 Å [anticuboctahedron]. Au1 has 8 Au (2 at 2.87, 2 at 2.94 and 4 at 3.01 Å) and 4 Hf (2 at 2.90 and 2 at 3.05 Å) [anticuboctahedron]. Au2 has 8 Au at 2.87 to 3.08 Å and 4 Hf (1 at 2.90, 1 at 2.93 and 2 at 2.99 Å) [anticuboctahedron].", "Formation energy: −0.487 eV per atom, from hcp Hf (space group P6_3/mmc) and fcc Au (space group Fm-3m).", "Magnetism: no moments. No lower state came from starting with parallel or opposed spins.", "Band gap (PBE): none, so it is a metal. The density of states at the Fermi level, averaged over about 0.1 eV, is 0.44 per eV per atom."]}, "run_times": {"this_calculation": ["PBE single point, 12 runs: from 6 s (8 atoms, 216 k-points, light settings) to 26 s (16 atoms, 108 k-points, spin-polarised, light settings) on 4 vCPUs (AMD EPYC), summing to 2.4 min.", "PBE single point, 2 runs (16 atoms, spin-polarised, light settings): 16 s (120 k-points) and 16 s (5×5×5 k-mesh) on 16 vCPUs (AMD EPYC).", "PBE relaxation (8 atoms, 240 k-points, 5 steps): 12 s on 4 vCPUs (AMD EPYC).", "PBE single point with band energies (8 atoms, 300 k-points, bands at 270 k-points): 18 s on 4 vCPUs (AMD EPYC).", "Together these used 20 vCPU-minutes."]}}